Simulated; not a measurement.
{"formula": "Hf2ON2", "space_group": "P1", "property": "band gap under pressure", "method": {"name": "r²SCAN, from cells of slightly less and more volume with the shape and atoms relaxed, at 0 K", "program": "dft", "known_error": "In our tests of r²SCAN on nine mostly stiff crystals without moments, the gap's dE/d ln V was on average 1.0 eV from the measured one and its dE/dP 7 meV per GPa, though a soft crystal's error per GPa can be many times that."}, "notes": ["The slopes leave out spin–orbit coupling, which can change them.", "The remaining notes are on the crystal's structure and ground state.", "The gap in r²SCAN is typically 20 to 30% too narrow, by our tests."], "caution": "Some of these results are doubtful; see the notes after them.", "structure": {"cell": {"a": 8.673, "b": 8.708, "c": 8.71, "alpha": 109.6, "beta": 109.46, "gamma": 109.2}, "sites": [["Hf", "1a", 0, 0, 0], ["Hf", "1a", 0.0068, 0.5043, 0.5027], ["Hf", "1a", 0.0368, 0.2858, 0.8139], ["Hf", "1a", 0.2152, 0.2423, 0.5359], ["Hf", "1a", 0.2419, 0.0329, 0.784], ["Hf", "1a", 0.2598, 0.5446, 0.2826], ["Hf", "1a", 0.2914, 0.8208, 0.0361], ["Hf", "1a", 0.4685, 0.7854, 0.7488], ["Hf", "1a", 0.4956, 0.5599, 0.0694], ["Hf", "1a", 0.5054, 0.0646, 0.5667], ["Hf", "1a", 0.5303, 0.2754, 0.3072], ["Hf", "1a", 0.7154, 0.7513, 0.544], ["Hf", "1a", 0.7503, 0.5306, 0.7938], ["Hf", "1a", 0.7612, 0.0525, 0.2943], ["Hf", "1a", 0.792, 0.3327, 0.0437], ["Hf", "1a", 0.9706, 0.7905, 0.2568], ["O", "1a", 0.017, 0.2624, 0.0614], ["O", "1a", 0.0248, 0.759, 0.0216], ["O", "1a", 0.2694, 0.4986, 0.5251], ["O", "1a", 0.4833, 0.3176, 0.5495], ["O", "1a", 0.5286, 0.7973, 0.0167], ["O", "1a", 0.5308, 0.0656, 0.8378], ["O", "1a", 0.7667, 0.8102, 0.3333], ["O", "1a", 0.8009, 0.5447, 0.5623], ["N", "1a", 0.0288, 0.5795, 0.2989], ["N", "1a", 0.211, 0.7597, 0.7527], ["N", "1a", 0.225, 0.992, 0.5149], ["N", "1a", 0.2389, 0.5711, 0.0483], ["N", "1a", 0.2805, 0.0772, 0.0582], ["N", "1a", 0.3028, 0.3075, 0.8218], ["N", "1a", 0.4852, 0.4928, 0.277], ["N", "1a", 0.4897, 0.8061, 0.5176], ["N", "1a", 0.5157, 0.0233, 0.3219], ["N", "1a", 0.7118, 0.5303, 0.0165], ["N", "1a", 0.7169, 0.7677, 0.7979], ["N", "1a", 0.7355, 0.2599, 0.2355], ["N", "1a", 0.7836, 0.2949, 0.7759], ["N", "1a", 0.9761, 0.0003, 0.7353], ["N", "1a", 0.9841, 0.2773, 0.5577], ["N", "1a", 0.99, 0.0439, 0.2493]], "relaxed_in": "r²SCAN", "starting_structure": "a calculated one from the Materials Project"}, "values": {"gap_slope_with_pressure_meV_per_GPa": -5.5, "gap_slope_with_log_volume_eV": 1.25, "least_direct_gap_slope_with_log_volume_eV": 0.74, "hydrostatic_bulk_modulus_GPa": 226}, "ground_state": {"method": "r²SCAN", "program": "dft", "energy_above_hull_meV_per_atom": 2, "band_gap_eV": 2.39, "band_gap_with_spin_orbit_eV": 2.39, "magnetic_order": "none"}, "notes_on_the_results": {"notes": ["With 2% less and more volume (steps of 0.02 in ln V), and the shape and atoms relaxed, the pressure changes by +4.72 and −4.32 GPa, which is a bulk modulus of 226 GPa. Each 1% of volume changes a by 0.34%, b by 0.34% and c by 0.34%, and the angles too.", "The r²SCAN gap changes by −26 meV when squeezed and by +24 meV when stretched, so dE/d ln V is 1.25 eV and dE/dP is −5.5 meV per GPa.", "The least direct gap changes by −16 meV when squeezed and by +14 meV when stretched, so its dE/d ln V is 0.74 eV and its dE/dP is −3.3 meV per GPa.", "A slope of under 1 eV in the volume is within the method's error, so even its sign is unsure."]}, "run_times": {"this_property": ["r²SCAN relaxation in a fixed cell, 9 runs (40 atoms, 96 k-points): from 3.7 min to 11 min (both of those: 3 steps) on 16 vCPUs (Intel Xeon), summing to 59 min.", "r²SCAN single point with band energies, 3 runs (40 atoms, 3×3×3 k-mesh, bands at 53 k-points): 80 s to 1.7 min each on 16 vCPUs (Intel Xeon), summing to 4.6 min.", "Together these used 17 vCPU-hours."]}}